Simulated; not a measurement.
{"formula": "RbBi2", "space_group": "Fd-3m", "property": "relaxed structure and ground state", "method": {"name": "optB86b-vdW", "program": "VASP 6.6.1", "in_general": "The crystal is relaxed with density functional theory in VASP, a plane-wave PAW code, using optB86b-vdW, a nonlocal van der Waals functional, with spin. DFT starts from a learned potential's guess (PET-MAD or PET-OMat) where that lies near the starting structure, and from the starting structure too where the guess goes far. A few collinear magnetic orders are tried wherever a moment survives, and the relaxation keeps the starting symmetry unless such an order lowers it. All this is at 0 K, for perfectly ordered crystals, without zero-point energy, spin–orbit coupling or a Hubbard U. VASP gives the energies, forces and stresses, and our own optimiser moves the atoms and the cell, with the stress corrected for the finite cutoff."}, "values": {"volume_Å3_per_atom": 36.57, "density_g_per_cm3": 7.62, "formation_energy_eV_per_atom": -0.363, "band_gap_eV": 0.0, "magnetic_order": "none"}, "structure": {"origin_choice": 2, "cell": {"a": 9.574}, "sites": [["Rb", "8a", 0.125, 0.125, 0.125], ["Bi", "16d", 0.5, 0.5, 0.5]], "relaxed_in": "optB86b-vdW", "starting_structure": "a calculated one from the Materials Project", "before_relaxation": {"space_group": "Fd-3m", "origin_choice": 2, "cell": {"a": 9.603}, "sites": [["Rb", "8a", 0.125, 0.125, 0.125], ["Bi", "16d", 0.5, 0.5, 0.5]]}}, "notes_on_the_results": {"notes": ["Relaxed RbBi₂: space group Fd-3m, 6 atoms in the primitive cell, 36.57 Å³ per atom, 7.62 g/cm³", "Neighbours: Rb has 12 Bi at 3.97 Å and 4 Rb at 4.15 Å. Bi has 6 Bi at 3.38 Å and 6 Rb at 3.97 Å.", "Formation energy: −0.363 eV per atom, from bcc Rb (space group Im-3m) and rhombohedral Bi (space group R-3m).", "The final k-mesh (8×8×8) was chosen by PBEsol single points in another DFT code, our DFT code, as the coarsest of those tried that came within 3 meV per atom and 0.03 GPa of a run with 27,000 points. A metal's energy can swing from one mesh to the next, so the next finer ones needn't come as near.", "Magnetism: no moments survive from a start with parallel spins.", "Band gap (optB86b-vdW): none, so it is a metal. The density of states at the Fermi level, averaged over about 0.1 eV, is 0.43 per eV per atom. It comes from the bands on a denser k-mesh, of about 3,000 points, which leaves it uncertain by about 5%."]}, "run_times": {"this_calculation": ["The learned potential PET-OMat, finite-difference Hessian to precondition DFT's relaxation, 2 runs (6 atoms): 8 s each on 4 vCPUs (AMD EPYC).", "Our DFT code, PBEsol single point, 5 runs (6 atoms): from 5 s (6×6×6 k-mesh) to 4.1 min (30×30×30 k-mesh) on 4 vCPUs (Intel Xeon), summing to 4.6 min."]}}